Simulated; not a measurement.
{"step": "SiOH* → OH* + Si*", "face": "Mo₃Si(110)", "about": "Part of a network of reactions for the thermal atomic layer deposition of Mo3Si on itself. The slab was cut from the crystal at rev-vdW-DF2's lattice (a = 4.891 Å), and is 6.7 Å thick, with its lowest 44% of atoms held and Si outermost. In rev-vdW-DF2 it had the lowest surface energy of 15 endings of 5 low-index faces that aren't polar, each in its smallest cell, at chemical potentials midway between those of the film's equilibria with its two neighbouring solids. In rev-vdW-DF2's tests of this slab with Cl, CO and an adatom, a finer k-mesh than the energies' moved an energy of adsorption by up to 0.008 eV (0.5%), a wider cell (where the site was the same) by 0.005 eV (0.3%), and more held layers by 0.05 eV (3.1%), where the percentages are of those energies' mean size.", "method": "Plane-wave PAW DFT in our DFT code. rev-vdW-DF2 made the structures and vibrations, from starts that learned potentials proposed, and r²SCAN+rVV10, optB88-vdW and RPBE are single points on those structures. optB88-vdW is close kin to rev-vdW-DF2, so their agreement shows little, and RPBE has no dispersion, so it binds large fragments too weakly. A star marks what is adsorbed. Each fragment is alone in its cell on a clean face, where a film that grows is crowded and rough. Energies are electronic, with no zero-point energy unless they say so. The slab is Mo48Si24, with its lowest 32 atoms held, in a cell of 1.35 nm² by 22.5 Å, with a dipole correction. Its k-mesh is 2×2 shifted for structures and 3×3 shifted for energies, which are extrapolated from a Gaussian smearing of 0.2 eV. Each energy had a search for lower electronic states. rev-vdW-DF2's also tested for a magnet, and the other methods have spin only where it found one. Wavenumbers are with the slab held still, so by the reduced mass the stretch of a bond to one of its atoms is too low, by up to about half where that atom is much the lighter. Reactants and products are each at their lowest found, and apart, from runs that aren't among those timed here. Atoms count as bonded within 1.22 times the sum of their covalent radii plus 0.1 Å, and hollows of different stacking aren't told apart.", "search": "The learned potential PET-MAD began 18 scans and 40 guesses with the bonds half made, and refined the lowest, which it also tried at 24 other places. Another learned potential climbed from 32 copies of the lowest tops. DFT tried 2 of the lowest paths, and a lower one may exist. Moves between sites and conformers are taken to be faster than the step. One calculator jumped between all these structures, which is the likely cause of any warning on its trajectory's energy.", "known_errors": ["Against 15 barriers of small molecules on Ru, Rh, Ir and NiAl, derived from measurements (three are those of functionals that match molecular beams, one of them RPBE), the mean absolute error was 0.41 eV (46% of the mean size) in rev-vdW-DF2, 0.50 (55%) in r²SCAN+rVV10, 0.35 (39%) in optB88-vdW and 0.16 (18%) in RPBE. On average rev-vdW-DF2 put the 7 from the gas 0.56 eV (77%) too low, the 5 splittings on the surface 0.29 eV (31%) too low and the 3 recombinations 0.28 eV (22%) too high. In rev-vdW-DF2, 29 differences between them of over 0.2 eV (0.87 on average) were 58% off, and 86% had the right sign. So rev-vdW-DF2 missed our pass mark (0.2 eV and 25%, with differences under 50% off and 85% right in sign). RPBE met it. Trends between faces are barely tested. No measured case had a halogen, a precursor or a large ligand, or was on Mo or a silicide.", "A random 162 steps were searched again on PET-MAD alone, about three times as hard and from another seed. In rev-vdW-DF2 its top was over 0.1 eV lower (about 14% of a typical barrier) in 24, and that much higher in 11. Only 10 of the lower ones were converged saddles that lead to the products, and those were at most 0.5 eV lower.", "As a test of the program alone, VASP made r²SCAN+rVV10 single points on the same structures for 1099 steps of smaller fragments without spin. Its barriers differed from our DFT code's by a mean 0.004 eV (0.6% of their mean size), and by at most 0.03."], "outcome": "The top is a saddle that was converged on DFT's forces, with a negative curvature along its mode. DFT relaxations from its two sides gave the structures before and after it. Those could stop at 0.05 eV/Å, so either may be a shelf and no true minimum.", "top_above_the_reactants_eV": {"rev-vdW-DF2": 0.44, "r²SCAN+rVV10": 0.55, "optB88-vdW": 0.48, "RPBE": 0.57, "range": "0.13 eV, 25% of their mean size (0.11 eV without RPBE)"}, "reaction_energy_eV": {"rev-vdW-DF2": 0.01, "r²SCAN+rVV10": 0.07, "optB88-vdW": 0.05, "RPBE": 0.1, "range": "0.09 eV, of values near zero (0.06 eV without RPBE)", "signs": "too near zero to tell"}, "rates": {"about": "By transition-state theory, at kT/h over the highest in free energy of the top and the two sides, with no tunnelling, diffusion or count of equivalent paths. Where two fragments meet, a constant is per site, and is to be multiplied by both coverages. The adsorbate's atoms vibrate harmonically on a rigid slab, with imaginary modes and those under 50 cm⁻¹ raised to that, which understates the entropy of what is loosely bound.", "°C": [200, 300, 400], "forward": {"rev-vdW-DF2_zero_point_change_to_the_top_eV": -0.02, "rev-vdW-DF2_prefactor_over_the_top_at_300_°C_per_s": "2.4e+12", "log10_rate_constant_per_s": {"rev-vdW-DF2": [7.8, 8.6, 9.2], "r²SCAN+rVV10": [6.7, 7.7, 8.4], "optB88-vdW": [7.4, 8.3, 8.9], "RPBE": [6.5, 7.5, 8.3], "range": [1.3, 1.1, 0.9], "range_without_RPBE": [1.1, 0.9, 0.8]}}, "backward": {"rev-vdW-DF2_zero_point_change_to_the_top_eV": 0.01, "rev-vdW-DF2_prefactor_over_the_top_at_300_°C_per_s": "1.0e+12", "log10_rate_constant_per_s": {"rev-vdW-DF2": [7.3, 8.1, 8.7], "r²SCAN+rVV10": [6.8, 7.7, 8.4], "optB88-vdW": [7.4, 8.2, 8.8], "RPBE": [7.0, 7.9, 8.5], "range": [0.6, 0.5, 0.4], "range_without_RPBE": [0.6, 0.5, 0.4]}}}, "in_rev-vdW-DF2": {"apart": {"SiOH*": "Si to 2 Mo and 2 Si", "OH*": "O to 1 Si", "Si*": "Si to 3 Mo and 1 Si"}, "along_the_path": {"before": {"eV_against_the_top_on_the_structures_mesh": -0.3, "parting_O1–Si3_Å": 1.66, "bonded": "Si to 3 Mo and 3 Si"}, "top": {"eV_against_the_top_on_the_structures_mesh": 0.0, "parting_O1–Si3_Å": 1.77, "bonded": "Si to 3 Mo and 2 Si"}, "after": {"eV_against_the_top_on_the_structures_mesh": -0.41, "parting_O1–Si3_Å": 3.26, "bonded": "O to 1 Si; Si to 3 Mo and 2 Si"}}, "at_the_top": {"bonds_to_the_slab_Å": {"Si3–Si(s)": [2.39, 2.67], "Si3–Mo(s)": [2.53, 2.73, 3.09]}, "own_bonds_Å": {"O1–H2": 0.98, "O1–Si3": 1.77}, "bader_charge_e": -0.24, "bader_charges_e": {"O1": -1.36, "H2": 0.56, "Si3": 0.55}, "work_function_eV": {"clean": 4.7, "with_it": 4.49}, "d_band_centre_of_the_bonded_atoms_when_clean_eV": -0.36, "largest_move_of_a_slab_atom_Å": 0.15, "wavenumbers_cm-1": "119i 120 163 205 294 443 604 802 3643", "structure_Å": "O1 0.00 0.00 1.92; H2 -0.38 -0.39 2.73; Si3 -1.19 0.92 0.99; Mo(s) -2.28 2.24 -1.59; Mo(s) -0.26 0.82 -1.58; Mo(s) -2.68 -0.45 -0.53; Si(s) -0.27 2.96 0.14; Si(s) -0.28 -1.38 0.02"}}, "run_times": ["a search for a fragment's poses with the learned potential PET-MAD (75 atoms): 209 s on 16 vCPUs (AMD EPYC).", "a search for a step's saddles with the learned potential PET-MAD (75 atoms): 684 s on 16 vCPUs (AMD EPYC).", "rev-vdW-DF2 search for a saddle and its ends in our DFT code, with the learned potential PET-MAD choosing the steps (75 atoms): 1,072 s on 16 vCPUs (AMD EPYC).", "rev-vdW-DF2 relaxation of a slab in our DFT code (72 atoms): 31 s on 16 vCPUs (AMD EPYC).", "rev-vdW-DF2 single point on a slab in our DFT code, with a search for lower electronic states, 3 runs (72 to 75 atoms): 19 to 369 s each on 16 vCPUs (AMD EPYC).", "r²SCAN+rVV10 single point on a slab in our DFT code, with a search for lower electronic states, 2 runs (72 to 75 atoms): 95 to 183 s each on 16 vCPUs (AMD EPYC).", "optB88-vdW single point on a slab in our DFT code, with a search for lower electronic states, 2 runs (72 to 75 atoms): 30 to 66 s each on 16 vCPUs (AMD EPYC).", "RPBE single point on a slab in our DFT code, with a search for lower electronic states, 2 runs (72 to 75 atoms): 39 to 44 s each on 16 vCPUs (AMD EPYC).", "searches for saddles and their ends with a learned potential, and not DFT (75 atoms): 7 s on one shared H100.", "rev-vdW-DF2 force constants of an adsorbate by finite differences in our DFT code (75 atoms): 296 s on 16 vCPUs (AMD EPYC)."]}